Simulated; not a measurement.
{"formula": "Cu2Cd3Cl8", "space_group": "C2/m", "property": "refractive index and optical absorption", "method": {"name": "r²SCAN+rVV10 by independent particles, moved to HSE06's gap, without excitons, local fields, phonons or spin–orbit coupling", "program": "dft", "known_error": "In our tests on 54 crystals with direct gaps over 1.2 eV, it missed the refractive index measured below the gap by 3% on average, while Abbe numbers were about a quarter too high, and absorption near the edge was often only half the measured."}, "notes": ["Local fields would lower the index and the absorption most for light polarised perpendicular to its layers. In our tests on four layered semiconductors, that index less the one within the layers was 0.2 to 0.6 too high, so a large birefringence may be half the real one, and a small one many times too small or of the wrong sign.", "The onsets share the error of HSE06's gap. In our tests on 80 compounds of Cu or Ag, HSE06 missed the measured gap by 0.35 eV on average, and was usually too narrow.", "The remaining notes are on the crystal's structure and ground state.", "r²SCAN binds monovalent Cu in halides too weakly against divalent Cu and the metal, by 0.3 to 0.5 eV for each Cu atom in our tests against measurement. So it makes the real CuCl, CuBr and CuI unstable, and halides with less Cu too stable.", "r²SCAN+rVV10 puts Cu's and Ag's filled d levels too high, so such a compound's gap is typically 1 to 2 eV too narrow, and can close."], "structure": {"cell": {"a": 12.49, "b": 7.635, "c": 6.601, "beta": 110.73}, "sites": [["Cu", "4i", 0.3863, 0, 0.923], ["Cd", "2a", 0, 0, 0], ["Cd", "4h", 0, 0.2542, 0.5], ["Cl", "4i", 0.1248, 0, 0.7488], ["Cl", "4i", 0.3726, 0, 0.2542], ["Cl", "8j", 0.1251, 0.245, 0.2539]], "relaxed_in": "r²SCAN+rVV10", "starting_structure": "a calculated one from the Alexandria database"}, "values": {"refractive_index_at_long_wavelengths": 1.89, "electronic_permittivity": 3.59, "refractive_index_at_589_nm": 1.94, "refractive_index_at_589_nm_by_polarisation": {"perpendicular to the bc plane": 1.9, "along b": 1.95, "along c": 1.95}, "birefringence_at_long_wavelengths": 0.047, "birefringence_at_589_nm": 0.051, "abbe_number": 28, "onset_of_direct_absorption_at_1_per_μm_eV": 3.45, "onset_above_band_gap_eV": 0.23, "onset_of_direct_absorption_at_10_per_μm_eV": 4.78, "direct_absorption_at_589_nm_per_μm": 0, "efficiency_of_an_ideal_solar_cell_0.5_μm_thick_by_direct_absorption_percent": 1.4}, "ground_state": {"method": "r²SCAN+rVV10", "program": "dft", "energy_above_hull_meV_per_atom": 12, "magnetic_order": "none"}, "notes_on_the_results": {"notes": ["Every transition is moved up by 1.37 eV, which makes the least direct gap 3.25 eV, as in HSE06. The band gap in HSE06 is 3.22 eV, and without phonons nothing is absorbed between the two.", "The transition across r²SCAN+rVV10's least direct gap, at Γ, is forbidden or nearly so: its Kane energy 2|p|²/m is under 0.01 eV. The first transition at that point whose mean Kane energy is 1 eV or more lies 2.37 eV higher.", "Some polarisation reaches 1 per μm at 3.37 eV, and at 4.18 eV all of them do, a spread of 0.80 eV. The first polarisation lies along b and the last perpendicular to the bc plane, 90° apart.", "Up to 10 eV, the mean ε₂, smoothed by 0.1 eV, has peaks of 1.9 at 5.6 eV, 1.1 at 6.3 eV and 6.1 at 9.5 eV."]}, "run_times": {"this_property": ["HSE06 single point with band energies (13 atoms, 36 k-points, bands at 4 k-points): 40 s on 16 vCPUs (Intel Xeon).", "r²SCAN+rVV10 single point with independent-particle optics (13 atoms, 60 k-points, 133 bands, k·p interpolation between the k-points): 88 s on 4 vCPUs (Intel Xeon).", "r²SCAN+rVV10 single point with independent-particle optics (13 atoms, 60 k-points, 1 k-point for the optics, 23 empty bands): 49 s on 4 vCPUs (Intel Xeon).", "Together these used 20 vCPU-minutes."]}}